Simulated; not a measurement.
{"series": "XPS shifts: perfect cells of amorphous In–Ga–Zn oxides with In:Ga = 1:3", "what_changes": "Zn's share of the cations, and the rate of cooling where the members' names differ in it", "about": "These values are gathered from the members' own records, and the series may have further members that aren't given here. A pair of members is compared in the methods that have both. The methods disagree on it if two put it in opposite orders, each by more than any stated margin, and it's otherwise too close to tell if one is within that margin. Signs are counted likewise. A percentage is null where the mean size is within the margin. Agreement between methods doesn't show that they're right.", "quantities": [{"quantity": "the standard deviation over a film of the Ga 2p shift of an atom drawn at random, with the hole, in eV", "methods_and_checks": ["Plane-wave PAW DFT in VASP 6.6.1, with the potentials In_d, Ga_d_GW, Zn, O and H, at 450 eV, in a periodic amorphous cell of about 72 metal atoms, made self-consistent at the one k-point (¼, ¼, ¼). Each run begins with a rough one in PBEsol, which in a charged cell gives a BRMIX warning, as it starts from neutral atoms. Every run is a single point at a structure that r²SCAN relaxed in our DFT code, in a cell that a learned potential had quenched. r²SCAN and LAK are meta-GGAs, and HSE06 is a screened hybrid. A shift is a core electron's binding energy, as XPS sees it, less its element's mean in the perfect cell. An initial-state shift has no hole, and is that of the depth of r²SCAN's 1s level, for the metals too. A shift with the hole comes from the cost in total energy of taking an electron from one atom's O 1s, In 3d, Ga 2p or Zn 2p shell and out of the cell, while the valence electrons relax, without spin, and the atoms and the other core electrons are held. That cost less the 1s level's depth is set against its mean over eight O, or two atoms of that metal, drawn at random from the perfect cell, and the difference is added to the initial-state shift. So a cell's drawn atoms of one element have the same mean shift in every method, and the methods' agreement on the metals is partly by construction. The crystals were relaxed in r²SCAN in VASP, and then run likewise. In, Ga and Zn count as bonded to O within 2.65, 2.35 and 2.5 Å, and to H within 2.45, 2.2 and 2.25, and H to O within 1.3. An initial-state shift can have the wrong sign beside a defect: in our first 450 or so defects, r²SCAN's hole added 0.4 to 1.0 eV at a hydroxyl, and took 0.3 to 1.0 eV from a metal with trapped electrons, 0.2 ± 0.1 from a hydride's metal and 0.1 ± 0.2 from an O beside a vacancy. Beside a charged defect that was alone, with no free carriers, the shifts would be roughly 0.2 eV higher for each positive charge and lower for each negative one, which can be 100% of them, and that isn't added. The few drawn atoms leave the zero of the shifts with a hole unsure by about 0.04 eV, or 8% of a shift of 0.5 eV. In five defects' cells, a cutoff of 600 eV or four k-points moved r²SCAN's shifts by at most 0.01 eV, or 2% of their mean size. Between gases, such shifts were within about 5% of those of PySCF with all electrons, though each metal had only two or three gases. No larger cell was tried, and no second code has repeated a film. Against hydroxyls' measured O 1s shifts in eight crystalline hydroxides and oxyhydroxides, r²SCAN's were 14% (0.16 eV) off on average, mostly too small, which passes our bar of 25%. LAK's and HSE06's were 12% off. In amorphous InGaZnO₄, ZnGa₂O₄ and ZnAl₂O₄, seven separations of O 1s from a metal's line, less the same in that metal's own oxide, were 92% (0.23 eV) off in r²SCAN, which misses that bar, though the sources themselves scatter by 0.1 to 0.3 eV. The shifts of metal–metal bonds in GaSe and InSe had the right sign and were 33% too small, but are too few for a test. No shift at a vacancy or a hydride was checked. The methods share their atoms, so they can agree on a difference that is only the sample's scatter."], "members": [{"member": "In:Ga:Zn = 1:3:2, cooled at 10 K/ps", "note": "Over 16 values, with a standard error of about 0.04.", "r²SCAN": 0.21, "LAK": 0.22, "HSE06": 0.22}, {"member": "In:Ga:Zn = 1:3:6, cooled at 10 K/ps", "note": "Over 16 values, with a standard error of about 0.04.", "r²SCAN": 0.22, "LAK": 0.22, "HSE06": 0.23}], "agreement": {"margin": 0.06, "all methods": {"on_each_member's_sign": {"agree": 2, "disagree": 0}, "on_each_pair's_order": {"agree": 0, "disagree": 0, "too_close_to_tell": 1}}, "LAK against r²SCAN": {"on_each_member's_sign": {"agree": 2, "disagree": 0}, "on_each_pair's_order": {"agree": 0, "disagree": 0, "too_close_to_tell": 1}, "mean_difference": 0.005, "mean_absolute_difference_as_percent_of_the_mean_size": 2.3, "mean_absolute_difference_in_changes_between_members_as_percent_of_their_mean_size": null}, "HSE06 against r²SCAN": {"on_each_member's_sign": {"agree": 2, "disagree": 0}, "on_each_pair's_order": {"agree": 0, "disagree": 0, "too_close_to_tell": 1}, "mean_difference": 0.01, "mean_absolute_difference_as_percent_of_the_mean_size": 4.7, "mean_absolute_difference_in_changes_between_members_as_percent_of_their_mean_size": null}}}, {"quantity": "the standard deviation over a film of the In 3d shift of an atom drawn at random, with the hole, in eV", "methods_and_checks": ["Plane-wave PAW DFT in VASP 6.6.1, with the potentials In_d, Ga_d_GW, Zn, O and H, at 450 eV, in a periodic amorphous cell of about 72 metal atoms, made self-consistent at the one k-point (¼, ¼, ¼). Each run begins with a rough one in PBEsol, which in a charged cell gives a BRMIX warning, as it starts from neutral atoms. Every run is a single point at a structure that r²SCAN relaxed in our DFT code, in a cell that a learned potential had quenched. r²SCAN and LAK are meta-GGAs, and HSE06 is a screened hybrid. A shift is a core electron's binding energy, as XPS sees it, less its element's mean in the perfect cell. An initial-state shift has no hole, and is that of the depth of r²SCAN's 1s level, for the metals too. A shift with the hole comes from the cost in total energy of taking an electron from one atom's O 1s, In 3d, Ga 2p or Zn 2p shell and out of the cell, while the valence electrons relax, without spin, and the atoms and the other core electrons are held. That cost less the 1s level's depth is set against its mean over eight O, or two atoms of that metal, drawn at random from the perfect cell, and the difference is added to the initial-state shift. So a cell's drawn atoms of one element have the same mean shift in every method, and the methods' agreement on the metals is partly by construction. The crystals were relaxed in r²SCAN in VASP, and then run likewise. In, Ga and Zn count as bonded to O within 2.65, 2.35 and 2.5 Å, and to H within 2.45, 2.2 and 2.25, and H to O within 1.3. An initial-state shift can have the wrong sign beside a defect: in our first 450 or so defects, r²SCAN's hole added 0.4 to 1.0 eV at a hydroxyl, and took 0.3 to 1.0 eV from a metal with trapped electrons, 0.2 ± 0.1 from a hydride's metal and 0.1 ± 0.2 from an O beside a vacancy. Beside a charged defect that was alone, with no free carriers, the shifts would be roughly 0.2 eV higher for each positive charge and lower for each negative one, which can be 100% of them, and that isn't added. The few drawn atoms leave the zero of the shifts with a hole unsure by about 0.04 eV, or 8% of a shift of 0.5 eV. In five defects' cells, a cutoff of 600 eV or four k-points moved r²SCAN's shifts by at most 0.01 eV, or 2% of their mean size. Between gases, such shifts were within about 5% of those of PySCF with all electrons, though each metal had only two or three gases. No larger cell was tried, and no second code has repeated a film. Against hydroxyls' measured O 1s shifts in eight crystalline hydroxides and oxyhydroxides, r²SCAN's were 14% (0.16 eV) off on average, mostly too small, which passes our bar of 25%. LAK's and HSE06's were 12% off. In amorphous InGaZnO₄, ZnGa₂O₄ and ZnAl₂O₄, seven separations of O 1s from a metal's line, less the same in that metal's own oxide, were 92% (0.23 eV) off in r²SCAN, which misses that bar, though the sources themselves scatter by 0.1 to 0.3 eV. The shifts of metal–metal bonds in GaSe and InSe had the right sign and were 33% too small, but are too few for a test. No shift at a vacancy or a hydride was checked. The methods share their atoms, so they can agree on a difference that is only the sample's scatter."], "members": [{"member": "In:Ga:Zn = 1:3:2, cooled at 10 K/ps", "note": "Over 16 values, with a standard error of about 0.05.", "r²SCAN": 0.28, "LAK": 0.28, "HSE06": 0.29}, {"member": "In:Ga:Zn = 1:3:6, cooled at 10 K/ps", "note": "Over 16 values, with a standard error of about 0.04.", "r²SCAN": 0.24, "LAK": 0.24, "HSE06": 0.25}], "agreement": {"margin": 0.07, "all methods": {"on_each_member's_sign": {"agree": 2, "disagree": 0}, "on_each_pair's_order": {"agree": 0, "disagree": 0, "too_close_to_tell": 1}}, "LAK against r²SCAN": {"on_each_member's_sign": {"agree": 2, "disagree": 0}, "on_each_pair's_order": {"agree": 0, "disagree": 0, "too_close_to_tell": 1}, "mean_difference": 0.0, "mean_absolute_difference_as_percent_of_the_mean_size": 0.0, "mean_absolute_difference_in_changes_between_members_as_percent_of_their_mean_size": null}, "HSE06 against r²SCAN": {"on_each_member's_sign": {"agree": 2, "disagree": 0}, "on_each_pair's_order": {"agree": 0, "disagree": 0, "too_close_to_tell": 1}, "mean_difference": 0.01, "mean_absolute_difference_as_percent_of_the_mean_size": 3.8, "mean_absolute_difference_in_changes_between_members_as_percent_of_their_mean_size": null}}}, {"quantity": "the standard deviation over a film of the O 1s shift of an atom drawn at random, with the hole, in eV", "methods_and_checks": ["Plane-wave PAW DFT in VASP 6.6.1, with the potentials In_d, Ga_d_GW, Zn, O and H, at 450 eV, in a periodic amorphous cell of about 72 metal atoms, made self-consistent at the one k-point (¼, ¼, ¼). Each run begins with a rough one in PBEsol, which in a charged cell gives a BRMIX warning, as it starts from neutral atoms. Every run is a single point at a structure that r²SCAN relaxed in our DFT code, in a cell that a learned potential had quenched. r²SCAN and LAK are meta-GGAs, and HSE06 is a screened hybrid. A shift is a core electron's binding energy, as XPS sees it, less its element's mean in the perfect cell. An initial-state shift has no hole, and is that of the depth of r²SCAN's 1s level, for the metals too. A shift with the hole comes from the cost in total energy of taking an electron from one atom's O 1s, In 3d, Ga 2p or Zn 2p shell and out of the cell, while the valence electrons relax, without spin, and the atoms and the other core electrons are held. That cost less the 1s level's depth is set against its mean over eight O, or two atoms of that metal, drawn at random from the perfect cell, and the difference is added to the initial-state shift. So a cell's drawn atoms of one element have the same mean shift in every method, and the methods' agreement on the metals is partly by construction. The crystals were relaxed in r²SCAN in VASP, and then run likewise. In, Ga and Zn count as bonded to O within 2.65, 2.35 and 2.5 Å, and to H within 2.45, 2.2 and 2.25, and H to O within 1.3. An initial-state shift can have the wrong sign beside a defect: in our first 450 or so defects, r²SCAN's hole added 0.4 to 1.0 eV at a hydroxyl, and took 0.3 to 1.0 eV from a metal with trapped electrons, 0.2 ± 0.1 from a hydride's metal and 0.1 ± 0.2 from an O beside a vacancy. Beside a charged defect that was alone, with no free carriers, the shifts would be roughly 0.2 eV higher for each positive charge and lower for each negative one, which can be 100% of them, and that isn't added. The few drawn atoms leave the zero of the shifts with a hole unsure by about 0.04 eV, or 8% of a shift of 0.5 eV. In five defects' cells, a cutoff of 600 eV or four k-points moved r²SCAN's shifts by at most 0.01 eV, or 2% of their mean size. Between gases, such shifts were within about 5% of those of PySCF with all electrons, though each metal had only two or three gases. No larger cell was tried, and no second code has repeated a film. Against hydroxyls' measured O 1s shifts in eight crystalline hydroxides and oxyhydroxides, r²SCAN's were 14% (0.16 eV) off on average, mostly too small, which passes our bar of 25%. LAK's and HSE06's were 12% off. In amorphous InGaZnO₄, ZnGa₂O₄ and ZnAl₂O₄, seven separations of O 1s from a metal's line, less the same in that metal's own oxide, were 92% (0.23 eV) off in r²SCAN, which misses that bar, though the sources themselves scatter by 0.1 to 0.3 eV. The shifts of metal–metal bonds in GaSe and InSe had the right sign and were 33% too small, but are too few for a test. No shift at a vacancy or a hydride was checked. The methods share their atoms, so they can agree on a difference that is only the sample's scatter."], "members": [{"member": "In:Ga:Zn = 1:3:2, cooled at 10 K/ps", "note": "Over 64 values, with a standard error of about 0.04.", "r²SCAN": 0.39, "LAK": 0.4, "HSE06": 0.41}, {"member": "In:Ga:Zn = 1:3:6, cooled at 10 K/ps", "note": "Over 64 values, with a standard error of about 0.04.", "r²SCAN": 0.45, "LAK": 0.46, "HSE06": 0.47}], "agreement": {"margin": 0.06, "all methods": {"on_each_member's_sign": {"agree": 2, "disagree": 0}, "on_each_pair's_order": {"agree": 0, "disagree": 0, "too_close_to_tell": 1}}, "LAK against r²SCAN": {"on_each_member's_sign": {"agree": 2, "disagree": 0}, "on_each_pair's_order": {"agree": 0, "disagree": 0, "too_close_to_tell": 1}, "mean_difference": 0.01, "mean_absolute_difference_as_percent_of_the_mean_size": 2.4, "mean_absolute_difference_in_changes_between_members_as_percent_of_their_mean_size": null}, "HSE06 against r²SCAN": {"on_each_member's_sign": {"agree": 2, "disagree": 0}, "on_each_pair's_order": {"agree": 0, "disagree": 0, "too_close_to_tell": 1}, "mean_difference": 0.02, "mean_absolute_difference_as_percent_of_the_mean_size": 4.8, "mean_absolute_difference_in_changes_between_members_as_percent_of_their_mean_size": null}}}, {"quantity": "the standard deviation over a film of the Zn 2p shift of an atom drawn at random, with the hole, in eV", "methods_and_checks": ["Plane-wave PAW DFT in VASP 6.6.1, with the potentials In_d, Ga_d_GW, Zn, O and H, at 450 eV, in a periodic amorphous cell of about 72 metal atoms, made self-consistent at the one k-point (¼, ¼, ¼). Each run begins with a rough one in PBEsol, which in a charged cell gives a BRMIX warning, as it starts from neutral atoms. Every run is a single point at a structure that r²SCAN relaxed in our DFT code, in a cell that a learned potential had quenched. r²SCAN and LAK are meta-GGAs, and HSE06 is a screened hybrid. A shift is a core electron's binding energy, as XPS sees it, less its element's mean in the perfect cell. An initial-state shift has no hole, and is that of the depth of r²SCAN's 1s level, for the metals too. A shift with the hole comes from the cost in total energy of taking an electron from one atom's O 1s, In 3d, Ga 2p or Zn 2p shell and out of the cell, while the valence electrons relax, without spin, and the atoms and the other core electrons are held. That cost less the 1s level's depth is set against its mean over eight O, or two atoms of that metal, drawn at random from the perfect cell, and the difference is added to the initial-state shift. So a cell's drawn atoms of one element have the same mean shift in every method, and the methods' agreement on the metals is partly by construction. The crystals were relaxed in r²SCAN in VASP, and then run likewise. In, Ga and Zn count as bonded to O within 2.65, 2.35 and 2.5 Å, and to H within 2.45, 2.2 and 2.25, and H to O within 1.3. An initial-state shift can have the wrong sign beside a defect: in our first 450 or so defects, r²SCAN's hole added 0.4 to 1.0 eV at a hydroxyl, and took 0.3 to 1.0 eV from a metal with trapped electrons, 0.2 ± 0.1 from a hydride's metal and 0.1 ± 0.2 from an O beside a vacancy. Beside a charged defect that was alone, with no free carriers, the shifts would be roughly 0.2 eV higher for each positive charge and lower for each negative one, which can be 100% of them, and that isn't added. The few drawn atoms leave the zero of the shifts with a hole unsure by about 0.04 eV, or 8% of a shift of 0.5 eV. In five defects' cells, a cutoff of 600 eV or four k-points moved r²SCAN's shifts by at most 0.01 eV, or 2% of their mean size. Between gases, such shifts were within about 5% of those of PySCF with all electrons, though each metal had only two or three gases. No larger cell was tried, and no second code has repeated a film. Against hydroxyls' measured O 1s shifts in eight crystalline hydroxides and oxyhydroxides, r²SCAN's were 14% (0.16 eV) off on average, mostly too small, which passes our bar of 25%. LAK's and HSE06's were 12% off. In amorphous InGaZnO₄, ZnGa₂O₄ and ZnAl₂O₄, seven separations of O 1s from a metal's line, less the same in that metal's own oxide, were 92% (0.23 eV) off in r²SCAN, which misses that bar, though the sources themselves scatter by 0.1 to 0.3 eV. The shifts of metal–metal bonds in GaSe and InSe had the right sign and were 33% too small, but are too few for a test. No shift at a vacancy or a hydride was checked. The methods share their atoms, so they can agree on a difference that is only the sample's scatter."], "members": [{"member": "In:Ga:Zn = 1:3:2, cooled at 10 K/ps", "note": "Over 16 values, with a standard error of about 0.04.", "r²SCAN": 0.22, "LAK": 0.22, "HSE06": 0.23}, {"member": "In:Ga:Zn = 1:3:6, cooled at 10 K/ps", "note": "Over 16 values, with a standard error of about 0.06.", "r²SCAN": 0.32, "LAK": 0.33, "HSE06": 0.34}], "agreement": {"margin": 0.08, "all methods": {"on_each_member's_sign": {"agree": 2, "disagree": 0}, "on_each_pair's_order": {"agree": 1, "disagree": 0}}, "LAK against r²SCAN": {"on_each_member's_sign": {"agree": 2, "disagree": 0}, "on_each_pair's_order": {"agree": 1, "disagree": 0}, "mean_difference": 0.005, "mean_absolute_difference_as_percent_of_the_mean_size": 1.9, "mean_absolute_difference_in_changes_between_members_as_percent_of_their_mean_size": 10.0}, "HSE06 against r²SCAN": {"on_each_member's_sign": {"agree": 2, "disagree": 0}, "on_each_pair's_order": {"agree": 1, "disagree": 0}, "mean_difference": 0.015, "mean_absolute_difference_as_percent_of_the_mean_size": 5.6, "mean_absolute_difference_in_changes_between_members_as_percent_of_their_mean_size": 10.0}}}, {"quantity": "the mean over a film of the binding energy of O 1s less Ga 2p's, less the same in crystalline β-Ga₂O₃, in eV", "methods_and_checks": ["Plane-wave PAW DFT in VASP 6.6.1, with the potentials In_d, Ga_d_GW, Zn, O and H, at 450 eV, in a periodic amorphous cell of about 72 metal atoms, made self-consistent at the one k-point (¼, ¼, ¼). Each run begins with a rough one in PBEsol, which in a charged cell gives a BRMIX warning, as it starts from neutral atoms. Every run is a single point at a structure that r²SCAN relaxed in our DFT code, in a cell that a learned potential had quenched. r²SCAN and LAK are meta-GGAs, and HSE06 is a screened hybrid. A shift is a core electron's binding energy, as XPS sees it, less its element's mean in the perfect cell. An initial-state shift has no hole, and is that of the depth of r²SCAN's 1s level, for the metals too. A shift with the hole comes from the cost in total energy of taking an electron from one atom's O 1s, In 3d, Ga 2p or Zn 2p shell and out of the cell, while the valence electrons relax, without spin, and the atoms and the other core electrons are held. That cost less the 1s level's depth is set against its mean over eight O, or two atoms of that metal, drawn at random from the perfect cell, and the difference is added to the initial-state shift. So a cell's drawn atoms of one element have the same mean shift in every method, and the methods' agreement on the metals is partly by construction. The crystals were relaxed in r²SCAN in VASP, and then run likewise. In, Ga and Zn count as bonded to O within 2.65, 2.35 and 2.5 Å, and to H within 2.45, 2.2 and 2.25, and H to O within 1.3. An initial-state shift can have the wrong sign beside a defect: in our first 450 or so defects, r²SCAN's hole added 0.4 to 1.0 eV at a hydroxyl, and took 0.3 to 1.0 eV from a metal with trapped electrons, 0.2 ± 0.1 from a hydride's metal and 0.1 ± 0.2 from an O beside a vacancy. Beside a charged defect that was alone, with no free carriers, the shifts would be roughly 0.2 eV higher for each positive charge and lower for each negative one, which can be 100% of them, and that isn't added. The few drawn atoms leave the zero of the shifts with a hole unsure by about 0.04 eV, or 8% of a shift of 0.5 eV. In five defects' cells, a cutoff of 600 eV or four k-points moved r²SCAN's shifts by at most 0.01 eV, or 2% of their mean size. Between gases, such shifts were within about 5% of those of PySCF with all electrons, though each metal had only two or three gases. No larger cell was tried, and no second code has repeated a film. Against hydroxyls' measured O 1s shifts in eight crystalline hydroxides and oxyhydroxides, r²SCAN's were 14% (0.16 eV) off on average, mostly too small, which passes our bar of 25%. LAK's and HSE06's were 12% off. In amorphous InGaZnO₄, ZnGa₂O₄ and ZnAl₂O₄, seven separations of O 1s from a metal's line, less the same in that metal's own oxide, were 92% (0.23 eV) off in r²SCAN, which misses that bar, though the sources themselves scatter by 0.1 to 0.3 eV. The shifts of metal–metal bonds in GaSe and InSe had the right sign and were 33% too small, but are too few for a test. No shift at a vacancy or a hydride was checked. The methods share their atoms, so they can agree on a difference that is only the sample's scatter."], "members": [{"member": "In:Ga:Zn = 1:3:2, cooled at 10 K/ps", "note": "Over 8 values, with a standard error of about 0.03.", "r²SCAN": -0.17, "LAK": -0.15, "HSE06": -0.18}, {"member": "In:Ga:Zn = 1:3:6, cooled at 10 K/ps", "note": "Over 8 values, with a standard error of about 0.02.", "r²SCAN": -0.2, "LAK": -0.19, "HSE06": -0.22}], "agreement": {"margin": 0.04, "all methods": {"on_each_member's_sign": {"agree": 2, "disagree": 0}, "on_each_pair's_order": {"agree": 0, "disagree": 0, "too_close_to_tell": 1}}, "LAK against r²SCAN": {"on_each_member's_sign": {"agree": 2, "disagree": 0}, "on_each_pair's_order": {"agree": 0, "disagree": 0, "too_close_to_tell": 1}, "mean_difference": 0.015, "mean_absolute_difference_as_percent_of_the_mean_size": 8.1, "mean_absolute_difference_in_changes_between_members_as_percent_of_their_mean_size": null}, "HSE06 against r²SCAN": {"on_each_member's_sign": {"agree": 2, "disagree": 0}, "on_each_pair's_order": {"agree": 0, "disagree": 0, "too_close_to_tell": 1}, "mean_difference": -0.015, "mean_absolute_difference_as_percent_of_the_mean_size": 8.1, "mean_absolute_difference_in_changes_between_members_as_percent_of_their_mean_size": null}}}, {"quantity": "the mean over a film of the binding energy of O 1s less In 3d's, less the same in crystalline In₂O₃, in eV", "methods_and_checks": ["Plane-wave PAW DFT in VASP 6.6.1, with the potentials In_d, Ga_d_GW, Zn, O and H, at 450 eV, in a periodic amorphous cell of about 72 metal atoms, made self-consistent at the one k-point (¼, ¼, ¼). Each run begins with a rough one in PBEsol, which in a charged cell gives a BRMIX warning, as it starts from neutral atoms. Every run is a single point at a structure that r²SCAN relaxed in our DFT code, in a cell that a learned potential had quenched. r²SCAN and LAK are meta-GGAs, and HSE06 is a screened hybrid. A shift is a core electron's binding energy, as XPS sees it, less its element's mean in the perfect cell. An initial-state shift has no hole, and is that of the depth of r²SCAN's 1s level, for the metals too. A shift with the hole comes from the cost in total energy of taking an electron from one atom's O 1s, In 3d, Ga 2p or Zn 2p shell and out of the cell, while the valence electrons relax, without spin, and the atoms and the other core electrons are held. That cost less the 1s level's depth is set against its mean over eight O, or two atoms of that metal, drawn at random from the perfect cell, and the difference is added to the initial-state shift. So a cell's drawn atoms of one element have the same mean shift in every method, and the methods' agreement on the metals is partly by construction. The crystals were relaxed in r²SCAN in VASP, and then run likewise. In, Ga and Zn count as bonded to O within 2.65, 2.35 and 2.5 Å, and to H within 2.45, 2.2 and 2.25, and H to O within 1.3. An initial-state shift can have the wrong sign beside a defect: in our first 450 or so defects, r²SCAN's hole added 0.4 to 1.0 eV at a hydroxyl, and took 0.3 to 1.0 eV from a metal with trapped electrons, 0.2 ± 0.1 from a hydride's metal and 0.1 ± 0.2 from an O beside a vacancy. Beside a charged defect that was alone, with no free carriers, the shifts would be roughly 0.2 eV higher for each positive charge and lower for each negative one, which can be 100% of them, and that isn't added. The few drawn atoms leave the zero of the shifts with a hole unsure by about 0.04 eV, or 8% of a shift of 0.5 eV. In five defects' cells, a cutoff of 600 eV or four k-points moved r²SCAN's shifts by at most 0.01 eV, or 2% of their mean size. Between gases, such shifts were within about 5% of those of PySCF with all electrons, though each metal had only two or three gases. No larger cell was tried, and no second code has repeated a film. Against hydroxyls' measured O 1s shifts in eight crystalline hydroxides and oxyhydroxides, r²SCAN's were 14% (0.16 eV) off on average, mostly too small, which passes our bar of 25%. LAK's and HSE06's were 12% off. In amorphous InGaZnO₄, ZnGa₂O₄ and ZnAl₂O₄, seven separations of O 1s from a metal's line, less the same in that metal's own oxide, were 92% (0.23 eV) off in r²SCAN, which misses that bar, though the sources themselves scatter by 0.1 to 0.3 eV. The shifts of metal–metal bonds in GaSe and InSe had the right sign and were 33% too small, but are too few for a test. No shift at a vacancy or a hydride was checked. The methods share their atoms, so they can agree on a difference that is only the sample's scatter."], "members": [{"member": "In:Ga:Zn = 1:3:2, cooled at 10 K/ps", "note": "Over 8 values, with a standard error of about 0.04.", "r²SCAN": 0.26, "LAK": 0.27, "HSE06": 0.23}, {"member": "In:Ga:Zn = 1:3:6, cooled at 10 K/ps", "note": "Over 8 values, with a standard error of about 0.04.", "r²SCAN": 0.24, "LAK": 0.23, "HSE06": 0.19}], "agreement": {"margin": 0.06, "all methods": {"on_each_member's_sign": {"agree": 2, "disagree": 0}, "on_each_pair's_order": {"agree": 0, "disagree": 0, "too_close_to_tell": 1}}, "LAK against r²SCAN": {"on_each_member's_sign": {"agree": 2, "disagree": 0}, "on_each_pair's_order": {"agree": 0, "disagree": 0, "too_close_to_tell": 1}, "mean_difference": 0.0, "mean_absolute_difference_as_percent_of_the_mean_size": 4.0, "mean_absolute_difference_in_changes_between_members_as_percent_of_their_mean_size": null}, "HSE06 against r²SCAN": {"on_each_member's_sign": {"agree": 2, "disagree": 0}, "on_each_pair's_order": {"agree": 0, "disagree": 0, "too_close_to_tell": 1}, "mean_difference": -0.04, "mean_absolute_difference_as_percent_of_the_mean_size": 16.0, "mean_absolute_difference_in_changes_between_members_as_percent_of_their_mean_size": null}}}, {"quantity": "the mean over a film of the binding energy of O 1s less Zn 2p's, less the same in crystalline ZnO, in eV", "methods_and_checks": ["Plane-wave PAW DFT in VASP 6.6.1, with the potentials In_d, Ga_d_GW, Zn, O and H, at 450 eV, in a periodic amorphous cell of about 72 metal atoms, made self-consistent at the one k-point (¼, ¼, ¼). Each run begins with a rough one in PBEsol, which in a charged cell gives a BRMIX warning, as it starts from neutral atoms. Every run is a single point at a structure that r²SCAN relaxed in our DFT code, in a cell that a learned potential had quenched. r²SCAN and LAK are meta-GGAs, and HSE06 is a screened hybrid. A shift is a core electron's binding energy, as XPS sees it, less its element's mean in the perfect cell. An initial-state shift has no hole, and is that of the depth of r²SCAN's 1s level, for the metals too. A shift with the hole comes from the cost in total energy of taking an electron from one atom's O 1s, In 3d, Ga 2p or Zn 2p shell and out of the cell, while the valence electrons relax, without spin, and the atoms and the other core electrons are held. That cost less the 1s level's depth is set against its mean over eight O, or two atoms of that metal, drawn at random from the perfect cell, and the difference is added to the initial-state shift. So a cell's drawn atoms of one element have the same mean shift in every method, and the methods' agreement on the metals is partly by construction. The crystals were relaxed in r²SCAN in VASP, and then run likewise. In, Ga and Zn count as bonded to O within 2.65, 2.35 and 2.5 Å, and to H within 2.45, 2.2 and 2.25, and H to O within 1.3. An initial-state shift can have the wrong sign beside a defect: in our first 450 or so defects, r²SCAN's hole added 0.4 to 1.0 eV at a hydroxyl, and took 0.3 to 1.0 eV from a metal with trapped electrons, 0.2 ± 0.1 from a hydride's metal and 0.1 ± 0.2 from an O beside a vacancy. Beside a charged defect that was alone, with no free carriers, the shifts would be roughly 0.2 eV higher for each positive charge and lower for each negative one, which can be 100% of them, and that isn't added. The few drawn atoms leave the zero of the shifts with a hole unsure by about 0.04 eV, or 8% of a shift of 0.5 eV. In five defects' cells, a cutoff of 600 eV or four k-points moved r²SCAN's shifts by at most 0.01 eV, or 2% of their mean size. Between gases, such shifts were within about 5% of those of PySCF with all electrons, though each metal had only two or three gases. No larger cell was tried, and no second code has repeated a film. Against hydroxyls' measured O 1s shifts in eight crystalline hydroxides and oxyhydroxides, r²SCAN's were 14% (0.16 eV) off on average, mostly too small, which passes our bar of 25%. LAK's and HSE06's were 12% off. In amorphous InGaZnO₄, ZnGa₂O₄ and ZnAl₂O₄, seven separations of O 1s from a metal's line, less the same in that metal's own oxide, were 92% (0.23 eV) off in r²SCAN, which misses that bar, though the sources themselves scatter by 0.1 to 0.3 eV. The shifts of metal–metal bonds in GaSe and InSe had the right sign and were 33% too small, but are too few for a test. No shift at a vacancy or a hydride was checked. The methods share their atoms, so they can agree on a difference that is only the sample's scatter."], "members": [{"member": "In:Ga:Zn = 1:3:2, cooled at 10 K/ps", "note": "Over 8 values, with a standard error of about 0.02.", "r²SCAN": -0.24, "LAK": -0.23, "HSE06": -0.21}, {"member": "In:Ga:Zn = 1:3:6, cooled at 10 K/ps", "note": "Over 8 values, with a standard error of about 0.009.", "r²SCAN": -0.26, "LAK": -0.25, "HSE06": -0.24}], "agreement": {"margin": 0.04, "all methods": {"on_each_member's_sign": {"agree": 2, "disagree": 0}, "on_each_pair's_order": {"agree": 0, "disagree": 0, "too_close_to_tell": 1}}, "LAK against r²SCAN": {"on_each_member's_sign": {"agree": 2, "disagree": 0}, "on_each_pair's_order": {"agree": 0, "disagree": 0, "too_close_to_tell": 1}, "mean_difference": 0.01, "mean_absolute_difference_as_percent_of_the_mean_size": 4.0, "mean_absolute_difference_in_changes_between_members_as_percent_of_their_mean_size": null}, "HSE06 against r²SCAN": {"on_each_member's_sign": {"agree": 2, "disagree": 0}, "on_each_pair's_order": {"agree": 0, "disagree": 0, "too_close_to_tell": 1}, "mean_difference": 0.025, "mean_absolute_difference_as_percent_of_the_mean_size": 10.0, "mean_absolute_difference_in_changes_between_members_as_percent_of_their_mean_size": null}}}]}